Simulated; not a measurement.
{"formula": "Ba4Ta2O9", "space_group": "P6_3/m", "property": "point defect", "of": {"defect": "La on Ba's site", "site": ["Ba", "2b", 0, 0, 0]}, "method": {"name": "HSE06 supercell at one k-point, with the atoms held where r²SCAN left them after a search in PBEsol, and corrected for its size", "program": "VASP 6.6.1, with our DFT code for the band gap and the permittivities, and pydefect 0.10.1 for the correction", "known_error": "Twenty donors' levels were 0.13 eV from measured ones on average, but the eight deeper than 0.1 eV were 0.3 off and the worst 1.2."}, "notes": ["Where La has a partly filled d or f shell, its levels are less sure, since its structures and spins come from semilocal functionals, and a hybrid too can misplace such a shell.", "Each charge's spin was chosen at a k-point that splits degenerate levels, and in PBEsol unless another came close there, so a higher one may be the true one. Only the nearest neighbours are listed, so longer bonds may be left out.", "In such a compound of Ta, HSE06's gap may be too wide as well as too narrow, and the levels' depths err with it.", "The remaining notes are on the crystal's structure and ground state.", "In a wide-gap oxide of Ti, V, Nb, Ta, Mo or W, the gap in r²SCAN is typically 0 to 15% below the measured edge of absorption, by our tests."], "caution": "Some of these results are doubtful; see the notes after them.", "values": {"host_band_gap_eV": 5.59, "stable_charges": null, "transition_levels": [{"charges": "+1/-1", "above_valence_band_eV": null, "below_conduction_band_eV": null}]}, "structure": {"cell": {"a": 6.095, "c": 16.528}, "sites": [["Ba", "2a", 0, 0, 0.25], ["Ba", "2b", 0, 0, 0], ["Ba", "4f", "1/3", "2/3", 0.1336], ["Ta", "4f", "1/3", "2/3", 0.6596], ["O", "6h", 0.4738, 0.046, 0.25], ["O", "12i", 0.1089, 0.3562, 0.6084]], "relaxed_in": "r²SCAN", "starting_structure": "a calculated one from the Materials Project"}, "ground_state": {"method": "r²SCAN", "program": "our DFT code", "energy_above_hull_meV_per_atom": 0, "magnetic_order": "none"}, "notes_on_the_results": {"notes": ["Charges from +1 to −1 were calculated, in a supercell of 90 atoms whose images lie 10.6 Å apart. There, at one mean-value k-point, away from Γ, VASP relaxed 13 defect structures with PBEsol, and then, with r²SCAN, the best at each charge that the defect held. A relaxation stops, often at its first step in the second functional, once it is predicted to gain under 4 meV more in the first or 8 meV in the second, and that gain is counted. One that runs out of steps may have up to 50 meV left. The size correction (after Kumagai and Oba) uses a static permittivity of 13.6 to 18.7 by axis. Of three sites it is on the one that is lowest at a charge of +1, by 0.39 and 0.95 eV in PBEsol. Its other charges were started only there, and on another site its levels may differ.", "VASP then ran HSE06 on four of the defect's structures and on the perfect cell, with the atoms held. Those are the states that were stable in r²SCAN or might become so, with any other spin that lay lowest in PBEsol but that neither of the two could hold, and the hybrid hasn't tested any other charge. The valence-band top is the perfect cell's highest level, moved by r²SCAN's step from its k-point to the true top, and the gap of 5.6 eV is HSE06's by our DFT code. These values leave out spin–orbit coupling, which hardly changes the ground state's gap.", "The study in r²SCAN has these doubts. At a charge of −1, but for the move of the conduction-band bottom to HSE06's, electrons are bound hardly more deeply than in the perfect crystal, if at all, and may lie on the host. So that charge isn't counted. By this method an electron also traps itself in the perfect crystal, by 0.61 eV, so no more than the rest of its depth binds it to the defect. Whether a charge more negative than 0 is stable isn't known, since that turns on an energy that this method can't give. The hybrid ran only on its structures, so a level beside a charge of −1 isn't settled here either.", "As the Fermi level rises through the gap, the defect's charge seems to go from +1 to −1. (+1/−1) isn't settled: at a charge of 0, the study in r²SCAN, with self-interaction taken out, traps its electron, and the hybrid binds it less than that study does, and by under 0.6 eV if at all, on a structure from that study. Whatever that state's energy, the charges +1 and −1 cross 5.19 eV above the valence-band top and 0.40 eV below the conduction-band bottom, so the donor level is at least that deep. The charge of −1 may not be stable at all, since the state at a charge of 0 may lie lower.", "Counting from the valence-band top, the study from r²SCAN's energies, in the same gap, has (+1/0) at 4.79 eV; (0/−1) unsettled at 5.40 eV. That study's energy at a charge of 0 isn't plain r²SCAN's, whose self-interaction tends to spread a carrier. The trapped electron's energy is taken from its orbital, as calculated in the same structure without that carrier. Not all of that study's levels are settled.", "At a charge of +1, it has 6 O at 2.44 Å, where Ba had 6 O at 2.63 Å. At a charge of −1, with two unpaired electrons and 79% of the atoms' spin on four Ta, it has 6 O at 2.39 to 2.50 Å, where Ba had 6 O at 2.63 Å.", "With self-interaction taken out, the study in r²SCAN traps an electron 0.80 eV from the conduction-band bottom, at a charge of 0. Methods can differ by half an eV or more on such a carrier, even on one structure.", "These further numbers aren't settled. A state at a charge of 0 isn't counted, since a carrier is bound less than in r²SCAN with its self-interaction taken out. If it is counted, then by HSE06's own states, at +1, 0 and −1, the metastable (+1/0) lies 0.37 eV below the conduction-band bottom.", "The remaining notes are on the crystal's structure and ground state.", "The crystal's relaxation began in space group P2_1/c with 60 atoms in the primitive cell, and ended within 0.03 Å of the higher symmetry of space group P6_3/m."]}, "run_times": {"this_property": ["Our DFT code, HSE06 single point with band energies (30 atoms, 18 k-points, bands at 1 k-point): 2.2 min on 16 vCPUs (AMD EPYC).", "Our DFT code, r²SCAN single point with band energies (30 atoms, 50 k-points, bands at 4 k-points): 20 s on 4 vCPUs (AMD EPYC).", "Our DFT code, r²SCAN DFPT Γ-point phonons, permittivity and Born charges with their ground state (30 atoms, 32 k-points, further k-points of its own for the field's response): 2.1 min on 16 vCPUs (AMD EPYC).", "pydefect, finite-size charge corrections, 21 runs: 2 to 4 s each on 4 vCPUs (AMD EPYC), summing to 63 s.", "Its runs, timed or not, include those on the perfect crystal, and the semilocal search for the defect's structures."]}}